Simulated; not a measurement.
{"formula": "C7H8KNO3", "space_group": "P2_1/c", "property": "orbital make-up of the electronic states", "method": {"name": "r²SCAN+rVV10, with Löwdin's projections of the states", "program": "our DFT code", "known_error": "In our tests on 61 crystals, our DFT code and VASP agreed within 0.05 eV on a centre and 1 point on a share nine times in ten, but another choice of orbitals often changes a share by 10 to 60% of itself, and typically moves a centre by 0.1 eV, or by 0.3 for an early metal's d and 0.7 for a metal's p."}, "notes": ["Our DFT code projects the states on free atoms' orbitals, made orthogonal by Löwdin's method, and our own script averages over energy, so counts and shares are approximate.", "A shell's centre is the mean energy of the middle 80% of its filled states, over all its element's atoms, and its marks are the means around their 10% and 90% points. Its count includes its share of the bonds, so a formally empty shell has one too.", "What a shell has below the lowest energy that is counted, as in the 2s bands of N, O and F, is left out, so its count can be short.", "Energies are from the valence-band top, and states are counted down to −12 eV, or −17 for K 3p. A shell may have gaps between its marks, so its centre is a mean and needn't be a level. Weight in a distant band can pull a mark far out, and the centre too.", "The shares of the highest filled and the lowest empty state are means over any states that are degenerate with them. Those within 0.3 eV can differ, since a flatter band nearby can outweigh that state.", "The rest of the states lies in shells that aren't named, such as most elements' outer s, or in no orbital, as between the atoms. Most metals' empty p shells aren't projected on, so their neighbours' counts and shares take in part of that weight.", "The remaining notes are on the crystal's structure and ground state.", "The gap in r²SCAN+rVV10 is typically 20 to 30% too narrow, by our tests."], "values": {"filled_shells": {"K 3p": {"electrons_per_atom": 6.0, "centre_eV": -11.68, "lower_mark_eV": -11.8, "upper_mark_eV": -11.5}, "C 2p": {"electrons_per_atom": 2.7, "centre_eV": -4.92, "lower_mark_eV": -9.6, "upper_mark_eV": -0.9}, "O 2p": {"electrons_per_atom": 4.9, "centre_eV": -3.29, "lower_mark_eV": -7.5, "upper_mark_eV": -0.8}, "N 2p": {"electrons_per_atom": 4.1, "centre_eV": -5.38, "lower_mark_eV": -9.2, "upper_mark_eV": -0.3}, "H 1s": {"electrons_per_atom": 0.6, "centre_eV": -6.41, "lower_mark_eV": -9.6, "upper_mark_eV": -3.4}}, "shares_within_0.3_eV_of_the_valence_band_top_percent": {"C 2p": 61, "N 2p": 32, "O 2p": 4, "H 1s": 1, "the rest": 3}, "shares_within_0.3_eV_of_the_conduction_band_bottom_percent": {"C 2p": 79, "O 2p": 12, "N 2p": 1, "H 1s": 1, "the rest": 6}, "shares_of_the_highest_filled_state_percent": {"C 2p": 65, "N 2p": 29, "O 2p": 3, "H 1s": 1, "the rest": 2}, "shares_of_the_lowest_empty_state_percent": {"C 2p": 78, "O 2p": 13, "N 2p": 2, "H 1s": 1, "the rest": 6}}, "structure": {"cell": {"a": 14.582, "b": 7.457, "c": 7.298, "beta": 96.78}, "sites": [["K", "4e", 0.0197, 0.2449, 0.0711], ["C", "4e", 0.1516, 0.5852, 0.7824], ["C", "4e", 0.2523, 0.5511, 0.7727], ["C", "4e", 0.2957, 0.6479, 0.6437], ["C", "4e", 0.3046, 0.075, 0.3857], ["C", "4e", 0.3877, 0.6225, 0.62], ["C", "4e", 0.3984, 0.0981, 0.3632], ["C", "4e", 0.4393, 0.4984, 0.7323], ["O", "4e", 0.1053, 0.0276, 0.3618], ["O", "4e", 0.1173, 0.7265, 0.7062], ["O", "4e", 0.1285, 0.0643, 0.8316], ["N", "4e", 0.2665, 0.1799, 0.513], ["H", "4e", 0.1402, 0.5588, 0.2926], ["H", "4e", 0.1864, 0.1143, 0.8899], ["H", "4e", 0.2075, 0.1305, 0.554], ["H", "4e", 0.2541, 0.7442, 0.5598], ["H", "4e", 0.312, 0.2307, 0.6152], ["H", "4e", 0.418, 0.699, 0.5161], ["H", "4e", 0.4385, 0.1935, 0.4519], ["H", "4e", 0.4881, 0.5231, 0.2807]], "relaxed_in": "r²SCAN+rVV10", "starting_structure": "a measured one from the Crystallography Open Database"}, "ground_state": {"method": "r²SCAN+rVV10", "program": "our DFT code", "energy_above_hull_meV_per_atom": 109, "magnetic_order": "none"}, "notes_on_the_results": {"notes": ["The highest energy at which K 3p holds most of the states is −11.41 eV, and the next band begins 0.40 eV above that."]}, "run_times": {"this_property": ["Our DFT code, r²SCAN+rVV10 single point with density of states (80 atoms, 48 k-points, 256-point k-mesh for the density of states): 3.3 min on 16 vCPUs (AMD EPYC)."]}}